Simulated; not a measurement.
{"formula": "Ca6In2NF", "space_group": "Fm-3m", "property": "relaxed structure and formation energy", "method": {"name": "r²SCAN", "program": "dft", "known_error": "On compounds other than oxides and halides in our tests, it missed measured formation enthalpies by 0.06 eV per atom and volumes by 1.6% on average. Its competing phases and elements may have used any of our builds. Put on one zero, their energies agreed within 0.13 meV per atom in nine of ten, but about one magnetic run in fifty ended in another state."}, "notes": ["A learned potential took the relaxation's first steps, and DFT finished it. No distortion of lower symmetry was looked for, except any that an order of spins or orbitals brings, so the crystal may be unstable against one.", "The hull is built from a list of measured and predicted phases of these elements, in the same method. Most of those were relaxed by a learned potential and then loosely by DFT, which in a few left the potential's cell as it was.", "The states at the Fermi level are averaged over about 0.1 eV.", "Our list of phases has no other structure of this formula, so none was compared.", "The relaxed crystal is itself among the listed phases, one from the Materials Project.", "r²SCAN can give a metal moments that are too large, or that the real one lacks, and can choose the wrong order."], "caution": "Some of these results are doubtful; see the notes after them.", "values": {"formation_energy_eV_per_atom": -1.22, "energy_above_hull_meV_per_atom": 0, "cohesive_energy_eV_per_atom": 3.52, "band_gap_eV": 0.0, "states_at_fermi_level_per_eV_per_atom": 0.64, "unenhanced_sommerfeld_coefficient_mJ_per_K2_per_mol_of_atoms": 1.52, "density_g_per_cm3": 3.46, "volume_Å3_per_atom": 24.15, "magnetic_order": "ferromagnetic", "kind_of_order_is_decided_in_this_method": false, "net_moment_μB_per_formula_unit": 0.59, "dimensions_of_bonding": 3, "is_polar": false, "nearest_neighbours_Å": {"Ca–N": 2.37, "Ca–F": 2.57, "Ca–In": 3.5}, "neighbours": {"Ca": "1 N at 2.37 Å, 1 F at 2.57 Å (N–Ca–F 180°), 4 Ca at 3.36 Å and 4 In at 3.50 Å", "In": "12 Ca at 3.50 Å [cuboctahedron]", "N": "6 Ca at 2.37 Å [NCa₆ octahedron]", "F": "6 Ca at 2.57 Å [FCa₆ octahedron]"}, "lowest_mixture_of_other_formulas": [{"formula": "Ca6In2N", "space_group": "Fm-3m", "share_of_atoms": 0.675, "formation_energy_eV_per_atom": -0.649, "structure_is_from": "Alexandria"}, {"formula": "Ca4In2N", "space_group": "I4_1/amd", "share_of_atoms": 0.175, "formation_energy_eV_per_atom": -0.797, "structure_is_from": "the Materials Project"}, {"formula": "CaF2", "space_group": "Fm-3m", "share_of_atoms": 0.15, "formation_energy_eV_per_atom": -4.245, "structure_is_from": "the Materials Project"}], "energy_above_that_mixture_meV_per_atom": -6}, "structure": {"cell": {"a": 9.885}, "sites": [["Ca", "24e", 0.2402, 0, 0], ["In", "8c", 0.25, 0.25, 0.25], ["N", "4a", 0, 0, 0], ["F", "4b", 0.5, 0.5, 0.5]], "relaxed_in": "r²SCAN", "before_relaxation": {"source": "a calculated one from the Materials Project", "space_group": "Fm-3m", "cell": {"a": 9.961}, "sites": [["Ca", "24e", 0.24, 0, 0], ["In", "8c", 0.25, 0.25, 0.25], ["N", "4a", 0, 0, 0], ["F", "4b", 0.5, 0.5, 0.5]]}}, "notes_on_the_results": {"notes": ["The formation energy is relative to fcc Ca, tetragonal In, N₂ molecules and F₂ molecules.", "The magnetic order is undecided, since a rougher run with opposed spins, which are slight within the atomic spheres, ended near or below parallel spins and wasn't followed up."]}, "run_times": {"relaxation_and_ground_state": ["The learned potential PET-MAD, first guess at the structure, which DFT may not use (10 atoms): 12 s on 4 vCPUs (AMD EPYC).", "r²SCAN single point, 9 runs: from 5 s (10 atoms, 5×5×5 k-mesh, light settings) to 23 s (20 atoms, 64 k-points, spin-polarised, light settings) on 4 vCPUs (AMD EPYC), summing to 2.1 min.", "r²SCAN single point (20 atoms, 64 k-points, spin-polarised, light settings): 9 s on 16 vCPUs (AMD EPYC).", "r²SCAN relaxation (10 atoms, 6×6×6 k-mesh, spin-polarised, 4 steps): 11 s on 16 vCPUs (AMD EPYC).", "r²SCAN single point with band energies (10 atoms, 7×7×7 k-mesh, bands at 45 k-points, spin-polarised): 18 s on 16 vCPUs (AMD EPYC).", "Together these used 19 vCPU-minutes."]}}